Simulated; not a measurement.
{"formula": "Sr3PdGe3", "space_group": "C2/m", "property": "electric field gradients and quadrupole couplings", "method": {"name": "r²SCAN", "program": "our DFT code", "known_error": "In our tests on 74 crystals, 83 quadrupole couplings of various elements lay typically 10% from the measured ones, and within 25% four times in five, though small ones can be far off."}, "notes": ["The gradients are for atoms at rest. Vzz is the tensor's principal value of largest size. A coupling is the size of eQVzz/h, for the isotope's tabulated quadrupole moment Q (Stone, IAEA, INDC(NDS)-0833, 2021). A site's number counts its element's sites in the structure's order.", "The gradient at Pd is what is left of large parts that cancel. In our repeats of gradients over 0.3 × 10²¹ V/m² that passed our other checks, our DFT code's and VASP's sizes differed by over a quarter at 3 of 36 sites of Pd and 12 of 55 of Pt."], "caution": "Some of these results are doubtful; see the notes after them.", "values": {"sites": {"Sr1": {"Vzz_1e21_V_per_m2": -1.57, "asymmetry": 0.2, "isotope": "87Sr", "quadrupole_coupling_size_MHz": 11.6, "highest_NQR_line_MHz": 1.92}, "Sr2": {"Vzz_1e21_V_per_m2": -1.54, "asymmetry": 0.78, "isotope": "87Sr", "quadrupole_coupling_size_MHz": 11.3, "highest_NQR_line_MHz": 1.79}, "Sr3": {"Vzz_1e21_V_per_m2": -2.69, "asymmetry": 0.03, "isotope": "87Sr", "quadrupole_coupling_size_MHz": 19.8, "highest_NQR_line_MHz": 3.3}, "Pd": {"Vzz_1e21_V_per_m2": 15.1, "asymmetry": 0.29, "isotope": "105Pd", "quadrupole_coupling_size_MHz": 240, "highest_NQR_line_MHz": 71.0}, "Ge1": {"Vzz_1e21_V_per_m2": 7.7, "asymmetry": 0.11, "Vzz_axis": "at 85° to its shortest bond (to Ge)", "isotope": "73Ge", "quadrupole_coupling_size_MHz": 36.5, "highest_NQR_line_MHz": 6.08}, "Ge2": {"Vzz_1e21_V_per_m2": 9.76, "asymmetry": 0.43, "Vzz_axis": "towards a neighbouring Ge", "isotope": "73Ge", "quadrupole_coupling_size_MHz": 46.2, "highest_NQR_line_MHz": 7.59}, "Ge3": {"Vzz_1e21_V_per_m2": 8.98, "asymmetry": 0.95, "Vzz_axis": "at 43° to its shortest bond (to Ge)", "isotope": "73Ge", "quadrupole_coupling_size_MHz": 42.6, "highest_NQR_line_MHz": 6.54}}}, "structure": {"cell": {"a": 11.434, "b": 4.567, "c": 15.165, "beta": 109.56}, "sites": [["Sr", "4i", 0.0438, 0, 0.2746], ["Sr", "4i", 0.1717, 0, 0.5773], ["Sr", "4i", 0.3111, 0, 0.8932], ["Pd", "4i", 0.4104, 0, 0.1261], ["Ge", "4i", 0.0579, 0, 0.9461], ["Ge", "4i", 0.341, 0, 0.2733], ["Ge", "4i", 0.4661, 0, 0.5745]], "relaxed_in": "r²SCAN", "starting_structure": "a calculated one from the Alexandria database"}, "ground_state": {"method": "r²SCAN", "program": "our DFT code", "energy_above_hull_meV_per_atom": 20, "magnetic_order": "none"}, "notes_on_the_results": {"notes": ["By Löwdin's projections, Ge1's p orbital along the axis of Vzz holds 0.96 electrons, and the two across it 1.00 each on average; Ge2's p orbital along the axis of Vzz holds 0.85 electrons, and the two across it 1.12 each on average; Ge3's p orbital along the axis of Vzz holds 0.82 electrons, and the two across it 1.08 each on average. These counts move charge from anions to cations, so they compare only between sites with like neighbours, and to about 0.03 electron. In our tests such counts followed large changes of a gradient, but not always those of about 10%.", "At Sr1, Sr2, Sr3 and Pd, a coarser mesh of k-points may change the gradient by up to a quarter, or by 0.04 × 10²¹ V/m² where it is small.", "Where the asymmetry is near 1, Vzz's sign and axis say little."]}, "run_times": {"this_property": ["Our DFT code, r²SCAN single point with electric field gradients, 2 runs (14 atoms): 23 s (288 k-points) and 35 s (540 k-points) on 16 vCPUs (AMD EPYC).", "Our DFT code, r²SCAN single point (14 atoms, 288 k-points): 29 s on 16 vCPUs (AMD EPYC).", "Together these used 23 vCPU-minutes."]}}